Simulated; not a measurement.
{"formula": "Sn2P2S6", "space_group": "Pc", "property": "spontaneous polarisation and its reversal", "method": {"name": "r²SCAN, by the Berry phase along a path from a relaxed non-polar structure, at 0 K", "program": "The DFT code, with our own scripts for that structure, the path, the branch and the barrier", "known_error": "In our tests on 22 ferroelectric phases, the polarisation at 0 K was typically 28% from the one measured at finite temperature and usually too high, by half or more in all five with barriers under 5 meV per atom. At worst it was 6.6 times the measured one in SrBi₂Ta₂O₉ and 3.5 times in Sn₂P₂S₆, or 1.9 and 2.3 times other published values, which we took up only after seeing those misses. No measurement tests the barrier or the field."}, "notes": ["The polarisation is the change from the reference, a non-polar structure halfway to the reversed crystal, on the one branch that the Berry phase follows over 6 points of a path from there to the crystal, which are interpolated and not relaxed. It is the charge that this route carries, and one that moves other atoms, or turns whole molecules, can give another size or the opposite sign.", "The components add as vectors along the cell's oblique axes, and so aren't projections.", "The reference was relaxed with its symmetry held, and is given with its own axes, origin and order of sites.", "The shifts of the crystal's sites run from the reference to the crystal, and are measured from the mean of the S atoms.", "The ideal field comes from the path's steepest slope of the energy against the polarisation, with the whole crystal turning over at once. Real crystals switch at far lower fields, by moving the walls between domains, if they don't break down first.", "Where a cation has a lone pair, as Pb, Bi and Sn can, r²SCAN can greatly overstate the polar distortion, as it did in PbTiO₃ and Sn₂P₂S₆.", "The values leave out spin–orbit coupling.", "The remaining notes are on the crystal's structure and ground state.", "The gap in r²SCAN is typically 20 to 30% too narrow, by our tests."], "caution": "Some of these results are doubtful; see the notes after them.", "structure": {"cell": {"a": 6.602, "b": 7.577, "c": 11.882, "beta": 123.88}, "sites": [["Sn", "2a", 0, 0.1042, 0], ["Sn", "2a", 0.4597, 0.3623, 0.5173], ["P", "2a", 0.0798, 0.3627, 0.6413], ["P", "2a", 0.3288, 0.1435, 0.7708], ["S", "2a", 0.101, 0.0527, 0.2494], ["S", "2a", 0.3119, 0.4507, 0.1522], ["S", "2a", 0.4886, 0.0681, 0.6722], ["S", "2a", 0.5568, 0.231, 0.9612], ["S", "2a", 0.8573, 0.2512, 0.4561], ["S", "2a", 0.9048, 0.4525, 0.726]], "relaxed_in": "r²SCAN", "starting_structure": "a measured one from the Crystallography Open Database"}, "values": {"spontaneous_polarisation_μC_per_cm2": 35.2, "switching_barrier_upper_bound_meV_per_atom": 14.3, "polar_well_depth_upper_bound_meV_per_atom": 6.5, "ideal_switching_field_upper_bound_MV_per_cm": 9.8, "its_components_along_the_axes_μC_per_cm2": {"a": 10.4, "c": 39.9}, "quanta_between_branches_μC_per_cm2": {"a": 21.4, "c": 38.6}, "shifts_along_the_polarisation_Å": {"Sn1": 0.85, "Sn2": 0.32, "P1": 0.11, "P2": -0.04, "S1": -0.14, "S2": 0.08, "S3": -0.08, "S4": -0.04, "S5": 0.16, "S6": 0.03}, "reference_band_gap_eV": 2.02, "reference_energy_above_the_crystal_meV_per_atom": 6.5, "reference_structure": {"space_group": "P2_1/c", "cell": {"a": 6.575, "b": 7.652, "c": 11.511, "beta": 123.76}, "sites": [["Sn", "4e", 0.2408, 0.1482, 0.2838], ["P", "4e", 0.1242, 0.605, 0.0711], ["S", "4e", 0.0973, 0.2024, 0.9401], ["S", "4e", 0.2986, 0.6873, 0.9793], ["S", "4e", 0.3534, 0.0008, 0.7622]]}}, "measured": ["Measured: spontaneous polarisation 15 μC/cm² (298 K).", "Measured: spontaneous polarisation 15 μC/cm² (ferroelectric, single crystal, 293 K, optical hysteresis loop)."], "ground_state": {"method": "r²SCAN", "program": "dft", "energy_above_hull_meV_per_atom": 0, "magnetic_order": "none"}, "notes_on_the_results": {"notes": ["The path has a hump, 48% of the way from the crystal to the reference. It may be far smaller or absent on a better path, and another route could be easier. Without the hump, the barrier would be the reference's own height.", "The path has a gap at every point that was calculated.", "The remaining notes are on the crystal's structure and ground state.", "Its volume ends 8% larger than in the measured structure from which it began, which is beyond the usual error."]}, "run_times": {"this_property": ["r²SCAN relaxation (20 atoms, 24 k-points, 19 steps): 63 s on 16 vCPUs (AMD EPYC).", "r²SCAN single point (20 atoms, 80 k-points): 6 s on 16 vCPUs (AMD EPYC).", "r²SCAN single point with band energies, 2 runs (20 atoms, 24 k-points): 11 s (bands at 74 k-points) and 13 s (bands at 24 k-points) on 16 vCPUs.", "r²SCAN single point with band energies (20 atoms, 24 k-points, bands at 9 k-points): 15 s on 4 vCPUs (Intel Xeon).", "r²SCAN single point with Berry-phase polarisation, 6 runs (20 atoms, 100 k-points): 36 s to 2.6 min each on 16 vCPUs, summing to 7.4 min.", "Together these used 2.4 vCPU-hours."]}}